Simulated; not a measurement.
{"formula": "Y9Al5S21", "space_group": "R3", "property": "elastic stiffness", "method": {"name": "r²SCAN, from the stresses under strains of about 1% with the atoms relaxed, at 0 K", "program": "dft", "known_error": "In our tests of r²SCAN on semiconductors and insulators without moments, the bulk modulus was typically 6% from the measured one (167 crystals), and the shear modulus 4%, mostly too high (57)."}, "notes": ["The constants are the independent ones, in Voigt's notation, with x along a and y in the plane of a and b.", "The first three moduli are a polycrystal's, as Hill's means of Reuss's and Voigt's bounds, and they give the sound speeds and the Debye temperature. The hydrostatic bulk modulus is a single crystal's, in the limit of zero pressure. The minimum conductivity is Cahill's estimate of what vibrations alone would carry in the same solid fully disordered, at high temperature, and isn't the crystal's.", "An elastically stable crystal can still have unstable vibrations.", "The remaining notes are on the crystal's structure and ground state.", "The gap in r²SCAN is typically 20 to 30% too narrow, by our tests."], "structure": {"cell": {"a": 16.695, "c": 18.307}, "sites": [["Y", "9b", 0.0202, 0.8254, 0], ["Y", "9b", 0.0244, 0.8196, 0.3226], ["Y", "9b", 0.0294, 0.826, 0.6604], ["Y", "9b", 0.1531, 0.4622, 0.4886], ["Y", "9b", 0.1565, 0.466, 0.8291], ["Y", "9b", 0.1611, 0.4689, 0.1654], ["Al", "3a", 0, 0, 0.212], ["Al", "3a", 0, 0, 0.3939], ["Al", "3a", 0, 0, 0.7108], ["Al", "3a", 0, 0, 0.8933], ["Al", "9b", 0.0014, 0.3383, 0.6864], ["Al", "9b", 0.0043, 0.6682, 0.5197], ["S", "9b", 0.0002, 0.3347, 0.8982], ["S", "9b", 0.001, 0.6689, 0.7315], ["S", "9b", 0.0103, 0.4598, 0.4033], ["S", "9b", 0.0105, 0.886, 0.4574], ["S", "9b", 0.0112, 0.8921, 0.7965], ["S", "9b", 0.0129, 0.8847, 0.1438], ["S", "9b", 0.0184, 0.4659, 0.74], ["S", "9b", 0.0238, 0.4625, 0.0708], ["S", "9b", 0.119, 0.0113, 0.2976], ["S", "9b", 0.1235, 0.0086, 0.9571], ["S", "9b", 0.1252, 0.7824, 0.9066], ["S", "9b", 0.1293, 0.0151, 0.6427], ["S", "9b", 0.1292, 0.7723, 0.2376], ["S", "9b", 0.1331, 0.7816, 0.5699]], "relaxed_in": "r²SCAN", "starting_structure": "a calculated one from the Materials Project"}, "values": {"bulk_modulus_GPa": 66.4, "shear_modulus_GPa": 37.5, "young_modulus_GPa": 94.8, "poisson_ratio": 0.26, "elastically_stable": true, "elastic_constants_GPa": {"C11": 117, "C12": 35.4, "C13": 47.1, "C33": 104, "C44": 39.4, "C14": 0.0, "C15": 0.1}, "density_g_per_cm3": 3.63, "hydrostatic_bulk_modulus_GPa": 66.4, "bulk_modulus_bounds_GPa": [66.4, 66.4], "shear_modulus_bounds_GPa": [37.2, 37.9], "universal_anisotropy_index": 0.09, "bulk_over_shear_modulus": 1.77, "young_moduli_along_x_y_z_GPa": [93.9, 93.9, 74.9], "linear_compressibilities_along_x_y_z_per_TPa": [4.97, 4.97, 5.11], "longitudinal_sound_speed_km_per_s": 5.67, "transverse_sound_speed_km_per_s": 3.22, "mean_sound_speed_km_per_s": 3.58, "debye_temperature_K": 386, "minimum_lattice_thermal_conductivity_W_per_m_K": 0.88}, "ground_state": {"method": "r²SCAN", "program": "dft", "energy_above_hull_meV_per_atom": 7, "magnetic_order": "none"}, "run_times": {"this_property": ["r²SCAN relaxation in a fixed cell for the elastic constants, 2 runs (70 atoms, 3×3×3 k-mesh): 9 s (5 steps) and 10 s (6 steps) on one H100 GPU.", "r²SCAN relaxation in a fixed cell for the elastic constants, 3 runs (70 atoms, 3×3×3 k-mesh): from 48 s (3 steps) to 4.7 min (5 steps) on 16 vCPUs (AMD EPYC), summing to 9.1 min.", "Together these used 2.4 vCPU-hours and 20 s of an H100."]}}